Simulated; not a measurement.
{"formula": "Ba4PdN", "space_group": "C2/m", "property": "one free layer's structure and bands, and the energy to peel it off the crystal", "method": {"name": "r²SCAN+rVV10", "program": "dft", "known_error": "In our tests its exfoliation energies lay within the wide scatter of measurements for three crystals and 35% under the one measurement for a fourth, and of gapless layers only graphene has been compared, whose work function it put 0.3 eV too low."}, "notes": ["The layer's values leave out spin–orbit coupling.", "The layer was relaxed with about 14 Å of vacuum between its images, keeping its symmetry, and wasn't tested for distortions or unstable vibrations. Its cell is converged to about 0.3% by its stress, with any steps made between relaxations in fixed cells.", "The space group and the ground state are the bulk crystal's, as are the sizes of the errors in the later notes, though their warnings about the method hold for the layer too."], "caution": "Some of these results are doubtful; see the notes after them.", "structure": {"free_layer": {"layer_group_in_its_standard_setting": "p2/m11", "cell": {"a": 4.247, "b": 7.559, "gamma": 90.0}, "columns": ["element", "x", "y", "height_Å"], "atoms": [["Ba", 0.5, 0.715, -1.601], ["Ba", 0.0, 0.1498, -1.502], ["Ba", 0.0, 0.8502, 1.502], ["Ba", 0.5, 0.285, 1.601], ["Pd", 0.0, 0.5, 0.0], ["N", 0.5, 0.0, 0.0]], "relaxed_in": "r²SCAN+rVV10"}, "bulk_crystal": {"cell": {"a": 15.113, "b": 4.234, "c": 7.57, "beta": 98.72}, "sites": [["Ba", "4i", 0.0999, 0, 0.3778], ["Ba", "4i", 0.3907, 0, 0.1824], ["Pd", "2a", 0, 0, 0], ["N", "2d", 0, 0.5, 0.5]], "relaxed_in": "r²SCAN+rVV10", "starting_structure": "a calculated one from the Alexandria database"}}, "values": {"exfoliation_energy_meV_per_Å2": 40.0, "exfoliation_energy_meV_per_atom": 214, "layer_band_gap_eV": 0.0, "layer_states_at_fermi_level_per_eV_per_atom": 0.8, "layer_work_function_eV": 2.74, "layer_magnetic_order": "none", "layer_thickness_between_outermost_nuclei_Å": 3.2, "layer_strain_when_freed_percent": {"least": -0.1, "greatest": 0.3}, "layer_spacing_in_the_crystal_Å": 7.47, "shortest_contact_between_layers_Å": 4.84}, "ground_state": {"method": "r²SCAN+rVV10", "program": "dft", "energy_above_hull_meV_per_atom": 58, "magnetic_order": "none"}, "notes_on_the_results": {"notes": ["Those differ slightly, which adds to the error of any difference between the runs, and can by itself fail a check.", "The shortest contact between the crystal's layers is Ba–Ba, which may be partly a chemical bond, unlike those in the van der Waals crystals of our tests."]}, "run_times": {"this_property": ["r²SCAN+rVV10 single point, 7 runs (6 atoms, 936 k-points): 23 to 40 s each on 16 vCPUs, summing to 3.4 min.", "r²SCAN+rVV10 single point, 2 runs (6 atoms, 104 k-points, cell with vacuum): 47 to 59 s each on 4 vCPUs (AMD EPYC).", "r²SCAN+rVV10 single point, 2 runs (6 atoms, 104 k-points, spin-polarised, cell with vacuum): 2.0 to 2.4 min each on 16 vCPUs (AMD EPYC).", "r²SCAN+rVV10 relaxation in a fixed cell, 4 runs (6 atoms, 104 k-points, cell with vacuum): from 31 s (2 steps) to 66 s (4 steps) on 16 vCPUs (AMD EPYC), summing to 3.2 min.", "r²SCAN+rVV10 single point with band energies (6 atoms, 104 k-points, bands at 146 k-points, cell with vacuum): 23 s on 16 vCPUs (AMD EPYC).", "Together these used 3.2 vCPU-hours."]}}